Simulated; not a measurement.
{"formula": "LaScGe2O7", "space_group": "C2", "property": "Seebeck coefficient against doping and temperature", "of": {"carriers": "electrons"}, "method": {"name": "Boltzmann equation at a constant relaxation time, on r²SCAN's bands with spin–orbit coupling", "program": "The DFT code and BoltzTraP2 26.3.1", "known_error": "In our only tests with gaps over 1 eV in r²SCAN, on three oxides and TiCoSb, whose gaps reach 2.2 eV, it fell short of all 14 measured coefficients, typically by a third."}, "notes": ["BoltzTraP2 interpolated the bands from 251 k-points that symmetry leaves distinct, and misses further points near the edges by about 1 meV.", "Each mass is that of one parabolic band with as many electrons and the same conductivity or Seebeck coefficient.", "The values without an axis are for grains of all orientations side by side. In so low a symmetry the axes are the conductivity's principal ones, which are found anew at each doping and temperature.", "While one sign of carrier conducts, the coefficient depends on how the relaxation time changes with energy, and not on its length. The second set of values has scattering in proportion to the density of states, which in doped crystals missed measurements by more, nearly always falling short, and sometimes had the wrong sign.", "The highest power factor is sought among the dopings of 10¹⁷ to 10²¹ per cm³ that give the coefficient the carriers' own sign, and leave the Fermi level within 0.5 eV of the gap.", "Doping only moves the Fermi level in the static crystal's bands, which is crude at 10²¹ per cm³. Phonon drag and polarons are left out, and whether the crystal can be so doped or so heated isn't calculated.", "The remaining notes are on the crystal's structure and ground state.", "The gap in r²SCAN is typically 20 to 30% too narrow, by our tests."], "caution": "Some of these results are doubtful; see the notes after them.", "structure": {"cell": {"a": 7.082, "b": 8.912, "c": 4.857, "beta": 100.08}, "sites": [["La", "2a", 0, 0, 0], ["Sc", "2a", 0, 0.5963, 0], ["Ge", "4c", 0.2228, 0.2788, 0.4229], ["O", "2b", 0, 0.2075, 0.5], ["O", "4c", 0.115, 0.7853, 0.2654], ["O", "4c", 0.1969, 0.4443, 0.228], ["O", "4c", 0.2242, 0.6298, 0.7859]], "relaxed_in": "r²SCAN", "starting_structure": "a calculated one from the Alexandria database"}, "values": {"net_doping_per_cm3": [1e+18, 1e+19, 1e+20, 1e+21], "seebeck_coefficient_microvolt_per_K": {"300 K": [-406, -215, -70, null], "600 K": [-497, -302, -127, null], "900 K": [-552, -355, -171, -53]}, "seebeck_coefficient_with_scattering_by_density_of_states_microvolt_per_K": {"300 K": [-355, -170, -41, null], "600 K": [-444, -250, -83, null], "900 K": [-495, -298, -117, 21]}, "seebeck_coefficient_by_axis_microvolt_per_K": {"best conducting": {"300 K": [-407, -216, -71, null], "600 K": [-499, -304, -130, null], "900 K": [-557, -360, -177, -65]}, "second": {"300 K": [-406, -215, -70, null], "600 K": [-496, -300, -125, null], "900 K": [-548, -351, -165, -55]}, "third": {"300 K": [-406, -215, -69, null], "600 K": [-496, -300, -126, null], "900 K": [-550, -353, -169, -29]}}, "conductivity_over_relaxation_time_1e18_per_ohm_m_s": {"300 K": [0.054, 0.54, 5.0, null], "600 K": [0.051, 0.51, 4.7, null], "900 K": [0.047, 0.47, 4.4, 24]}, "conductivity_over_relaxation_time_by_axis_1e18_per_ohm_m_s": {"best conducting": {"300 K": [0.063, 0.62, 5.9, null], "600 K": [0.06, 0.6, 5.7, null], "900 K": [0.056, 0.56, 5.3, 32]}, "second": {"300 K": [0.05, 0.49, 4.5, null], "600 K": [0.047, 0.46, 4.3, null], "900 K": [0.043, 0.42, 3.9, 21]}, "third": {"300 K": [0.049, 0.49, 4.5, null], "600 K": [0.046, 0.46, 4.3, null], "900 K": [0.042, 0.42, 3.9, 18]}}, "fermi_level_above_the_conduction_band_bottom_eV": {"300 K": [-0.06, 0.01, 0.14, null], "600 K": [-0.17, -0.04, 0.13, null], "900 K": [-0.31, -0.12, 0.09, 0.45]}, "conductivity_mass_in_electron_masses": {"300 K": [0.52, 0.53, 0.57, null], "600 K": [0.55, 0.56, 0.59, null], "900 K": [0.6, 0.6, 0.65, 1.2]}, "seebeck_mass_in_electron_masses": {"300 K": [0.51, 0.51, 0.52, null], "600 K": [0.51, 0.52, 0.52, null], "900 K": [0.53, 0.53, 0.53, 0.6]}, "highest_power_factor_over_relaxation_time_1e10_W_per_m_K2_s": {"300 K": 2.9, "600 K": 7.7, "900 K": 13}, "doping_at_that_power_factor_per_cm3": {"300 K": 3e+19, "600 K": 8e+19, "900 K": 1e+20}, "seebeck_coefficient_at_that_power_factor_microvolt_per_K": {"300 K": -137, "600 K": -140, "900 K": -147}, "gap_of_these_bands_eV": 4.66}, "ground_state": {"method": "r²SCAN", "program": "dft", "energy_above_hull_meV_per_atom": 10, "magnetic_order": "none"}, "notes_on_the_results": {"notes": ["The bands have a gap of 4.66 eV, against a gap of 4.66 eV without spin–orbit coupling. r²SCAN puts empty f bands too low and filled ones too high, so these results would be unreliable if the narrow f bands of La lay near a band edge, which this calculation doesn't tell.", "Within 0.3 eV of their bottom, the conduction bands have minima at Γ (one valley).", "A null Seebeck coefficient at one doping is where the Fermi level would lie over 0.5 eV beyond the gap, which wasn't calculated."]}, "run_times": {"this_property": ["r²SCAN+SOC single point with band energies, 3 runs (11 atoms, 75 k-points): from 19 s (bands at 46 k-points) to 32 s (bands at 144 k-points) on 16 vCPUs (AMD EPYC), summing to 75 s.", "BoltzTraP2, band interpolation and Boltzmann transport (11 atoms, 24 bands, 251 irreducible k-points): 12 s on 4 vCPUs (AMD EPYC).", "BoltzTraP2, band interpolation and search for valleys (11 atoms, 24 bands, 251 irreducible k-points): 5 s on 4 vCPUs (AMD EPYC).", "Together these used 21 vCPU-minutes."]}}